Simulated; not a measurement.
{"formula": "SrGaAlS4", "space_group": "P4/nbm", "property": "point defect", "of": {"defect": "Si on Ga's site"}, "method": {"name": "HSE06 supercell at one k-point, with the atoms held where r²SCAN left them after a search in PBEsol, and corrected for its size", "program": "VASP 6.6.1, with our DFT code for the band gap and the permittivities, and pydefect 0.10.1 for the correction"}, "notes": ["Charges from +1 to −1 were calculated, in a supercell of 56 atoms whose images lie 11.9 Å apart. There, at one mean-value k-point, away from Γ, VASP relaxed eight defect structures with PBEsol, and then, with r²SCAN, the best at each charge that the defect held. A relaxation stops, often at its first step in the second functional, once it is predicted to gain under 4 meV more in the first or 8 meV in the second, and that gain is counted. One that runs out of steps may have up to 50 meV left. The size correction (after Kumagai and Oba) uses a static permittivity of 7.9 to 9.5 by axis.", "Only the nearest neighbours are listed, so longer bonds may be left out.", "The remaining notes are on the crystal's structure and ground state.", "The gap in r²SCAN is typically 20 to 30% too narrow, by our tests."], "caution": "Some of these results are doubtful; see the notes after them.", "values": {"host_band_gap_eV": 3.74, "stable_charges": null, "transition_levels": [{"charges": "+1/-1", "above_valence_band_eV": null, "below_conduction_band_eV": null}]}, "structure": {"origin_choice": 2, "cell": {"a": 7.487, "c": 5.948}, "sites": [["Sr", "2a", 0.25, 0.25, 0], ["Ga", "2d", 0.75, 0.25, 0.5], ["Al", "2c", 0.75, 0.25, 0], ["S", "8m", 0.0873, 0.9127, 0.2445]], "relaxed_in": "r²SCAN", "starting_structure": "a calculated one, made by putting other elements into a structure from the Materials Project or the Crystallography Open Database and relaxing it with the learned potential PET-OMat"}, "ground_state": {"method": "r²SCAN", "program": "our DFT code", "energy_above_hull_meV_per_atom": 21, "magnetic_order": "none"}, "notes_on_the_results": {"notes": ["VASP then ran HSE06 on three of the defect's structures and on the perfect cell, with the atoms held. Those are the states that were stable in r²SCAN or might become so, and the hybrid hasn't tested any other charge. The valence-band top is the perfect cell's highest level, moved by r²SCAN's step from its k-point to the true top, and the gap of 3.7 eV is HSE06's by our DFT code.", "As the Fermi level rises through the gap, the defect's charge seems to go from +1 to −1. (+1/−1) isn't settled: at a charge of 0, the study in r²SCAN, with self-interaction taken out, traps its electron, and the hybrid binds it less than that study does, and by under 0.6 eV if at all, on a structure from that study. Whatever that state's energy, the charges +1 and −1 cross 3.59 eV above the valence-band top and 0.16 eV below the conduction-band bottom, so the donor level is at least that deep. The charge of −1 may not be stable at all, since the state at a charge of 0 may lie lower.", "Counting from the valence-band top, the study from r²SCAN's energies, in the same gap, has (+1/0) at 3.30 eV. That study's energy at a charge of 0 isn't plain r²SCAN's, whose self-interaction tends to spread a carrier. The trapped electron's energy is taken from its orbital, as calculated in the same structure without that carrier. Not all of that study's levels are settled.", "At a charge of +1, it has 4 S at 2.14 Å, where Ga had 4 S at 2.30 Å. At a charge of −1, it has 4 S at 2.45 to 2.50 Å, where Ga had 4 S at 2.30 Å.", "With self-interaction taken out, the study in r²SCAN traps an electron 0.44 eV from the conduction-band bottom, at a charge of 0. Methods can differ by half an eV or more on such a carrier, even on one structure.", "These further numbers aren't settled. A state at a charge of 0 isn't counted, since a carrier is bound less than in r²SCAN with its self-interaction taken out. If it is counted, then by HSE06's own states, at +1, 0 and −1, the metastable (+1/0) lies 0.05 eV below the conduction-band bottom.", "No starting structure put a second electron into the first one's distortion, so a state with two may lie lower than any here, which would deepen its level or add one.", "HSE06 often makes so wide a gap too narrow, by a few tenths of an eV or, in the widest, by over 2 eV, so levels may lie further from one edge or both than is given, and one just inside the true gap may be missed."], "on_the_method": {"known_error": "Twenty donors' levels were 0.13 eV from measured ones on average, but the eight deeper than 0.1 eV were 0.3 off and the worst 1.2."}}, "run_times": {"this_property": ["Our DFT code, r²SCAN single point (14 atoms, 36 k-points): 10 s on 4 vCPUs (AMD EPYC).", "Our DFT code, HSE06 single point with band energies (14 atoms, 16 k-points, bands at 2 k-points): 41 s on 16 vCPUs (AMD EPYC).", "Our DFT code, r²SCAN single point with band energies (14 atoms, 54 k-points, bands at 4 k-points): 9 s on 4 vCPUs (AMD EPYC).", "Our DFT code, r²SCAN DFPT Γ-point phonons, permittivity and Born charges with their ground state (14 atoms, 36 k-points, further k-points of its own for the field's response): 23 s on 16 vCPUs (AMD EPYC).", "pydefect, finite-size charge corrections, 16 runs: 2 to 3 s each on 4 vCPUs (Intel Xeon), summing to 34 s.", "Its runs, timed or not, include those on the perfect crystal, and the semilocal search for the defect's structures."]}}